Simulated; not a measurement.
{"formula": "BaO", "space_group": "P6_3/mmc", "property": "Seebeck coefficient against doping and temperature", "of": {"carriers": "electrons"}, "method": {"name": "Boltzmann equation at a constant relaxation time, on HSE06's bands with spin–orbit coupling, as our own script fitted them to its levels and r²SCAN's", "program": "The DFT code and BoltzTraP2 26.3.1"}, "notes": ["BoltzTraP2 interpolated the bands from 169 k-points that symmetry leaves distinct, and misses further points near the edges by about 1 meV.", "Each mass is that of one parabolic band with as many electrons and the same conductivity or Seebeck coefficient.", "The values without an axis are for grains of all orientations side by side.", "While one sign of carrier conducts, the coefficient depends on how the relaxation time changes with energy, and not on its length. The second set of values has scattering in proportion to the density of states, which in doped crystals missed measurements by more, nearly always falling short, and sometimes had the wrong sign.", "The highest power factor is sought among the dopings of 10¹⁷ to 10²¹ per cm³ that give the coefficient the carriers' own sign, and leave the Fermi level within 0.5 eV of the gap.", "Doping only moves the Fermi level in the static crystal's bands, which is crude at 10²¹ per cm³. Phonon drag and polarons are left out, and whether the crystal can be so doped or so heated isn't calculated.", "The remaining notes are on the crystal's structure and ground state.", "A real form can lie above another if it is made at high pressure or temperature. DFT can also misrank two forms, as r²SCAN puts rutile above anatase, and hcp Co above bcc.", "The gap in r²SCAN is typically 20 to 30% too narrow, by our tests."], "caution": "Some of these results are doubtful; see the notes after them.", "structure": {"cell": {"a": 3.787, "c": 6.616}, "sites": [["Ba", "2c", "1/3", "2/3", 0.25], ["O", "2a", 0, 0, 0]], "relaxed_in": "r²SCAN", "starting_structure": "a calculated one from the Materials Project"}, "values": {"net_doping_per_cm3": [1e+18, 1e+19, 1e+20, 1e+21], "seebeck_coefficient_microvolt_per_K": {"300 K": [-520, -324, -146, -41], "600 K": [-615, -417, -226, -80], "900 K": [-671, -474, -279, -114]}, "seebeck_coefficient_with_scattering_by_density_of_states_microvolt_per_K": {"300 K": [-466, -272, -105, -18], "600 K": [-560, -363, -176, -39], "900 K": [-612, -415, -222, -62]}, "seebeck_coefficient_by_axis_microvolt_per_K": {"a": {"300 K": [-520, -324, -145, -40], "600 K": [-614, -417, -226, -79], "900 K": [-670, -472, -278, -112]}, "c": {"300 K": [-521, -325, -146, -41], "600 K": [-616, -418, -227, -81], "900 K": [-673, -475, -281, -118]}}, "conductivity_over_relaxation_time_1e18_per_ohm_m_s": {"300 K": [0.05, 0.49, 4.8, 43], "600 K": [0.047, 0.47, 4.7, 42], "900 K": [0.045, 0.45, 4.5, 40]}, "conductivity_over_relaxation_time_by_axis_1e18_per_ohm_m_s": {"a": {"300 K": [0.046, 0.46, 4.5, 40], "600 K": [0.044, 0.44, 4.3, 39], "900 K": [0.042, 0.42, 4.1, 37]}, "c": {"300 K": [0.056, 0.56, 5.5, 49], "600 K": [0.054, 0.54, 5.3, 48], "900 K": [0.051, 0.51, 5.1, 47]}}, "fermi_level_above_the_conduction_band_bottom_eV": {"300 K": [-0.09, -0.03, 0.05, 0.27], "600 K": [-0.24, -0.12, 0.02, 0.25], "900 K": [-0.41, -0.23, -0.04, 0.23]}, "conductivity_mass_in_electron_masses": {"300 K": [0.57, 0.57, 0.58, 0.65], "600 K": [0.6, 0.6, 0.6, 0.67], "900 K": [0.63, 0.63, 0.63, 0.7]}, "seebeck_mass_in_electron_masses": {"300 K": [1.2, 1.2, 1.3, 1.4], "600 K": [1.3, 1.3, 1.3, 1.4], "900 K": [1.3, 1.3, 1.3, 1.4]}, "highest_power_factor_over_relaxation_time_1e10_W_per_m_K2_s": {"300 K": 10, "600 K": 29, "900 K": 54}, "doping_at_that_power_factor_per_cm3": {"300 K": 1e+20, "600 K": 4e+20, "900 K": 7e+20}, "seebeck_coefficient_at_that_power_factor_microvolt_per_K": {"300 K": -128, "600 K": -131, "900 K": -132}, "gap_of_these_bands_eV": 3.8}, "ground_state": {"method": "r²SCAN", "program": "dft", "energy_above_hull_meV_per_atom": 15, "magnetic_order": "none"}, "notes_on_the_results": {"notes": ["The bands are r²SCAN's, corrected by a fit to HSE06's own levels at 58 k-points. Near the edges the fit misses a point that is left out of it by about 2 meV, on average.", "The bands have a gap of 3.80 eV, against a gap of 2.90 eV in r²SCAN with spin–orbit coupling.", "Within 0.3 eV of their bottom, the conduction bands have minima at M (3 valleys). Valleys with a barrier of under 15 meV between them count as one.", "The remaining notes are on the crystal's structure and ground state.", "The crystal lies 15 meV per atom above another structure of this formula, a measured one (COD 9008599) in space group Fm-3m."], "on_the_method": {"known_error": "In our only tests with gaps over 1 eV in r²SCAN, on three oxides and TiCoSb, whose gaps reach 2.2 eV, it fell short of all 14 measured coefficients, typically by a third."}}, "run_times": {"this_property": ["r²SCAN+SOC single point with band energies, 4 runs (4 atoms, 144 k-points): from 6 s (bands at 5 k-points) to 14 s (bands at 56 k-points) on 4 vCPUs (AMD EPYC), summing to 37 s.", "r²SCAN+SOC single point with band energies (4 atoms, 144 k-points, bands at 137 k-points): 10 s on 16 vCPUs (AMD EPYC).", "Gaussian-process model of a hybrid's correction to the bands, 3 runs: 1 s each on 4 vCPUs (AMD EPYC), summing to 3 s.", "HSE06+SOC single point with band energies, 2 runs (4 atoms, 75 k-points, light settings): 21 s (bands at 20 k-points) and 32 s (bands at 28 k-points) on 16 vCPUs (AMD EPYC).", "BoltzTraP2, band interpolation and Boltzmann transport (4 atoms, 7 bands, 169 irreducible k-points): 7 s on 4 vCPUs (AMD EPYC).", "BoltzTraP2, band interpolation and search for valleys (4 atoms, 7 bands, 169 irreducible k-points): 4 s on 4 vCPUs (AMD EPYC).", "Together these used 20 vCPU-minutes."]}}